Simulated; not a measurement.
{"formula": "InHf2(PO4)3", "space_group": "R-3c", "property": "spin–orbit splittings at the band edges", "method": {"name": "r²SCAN with spin–orbit coupling", "program": "dft", "known_error": "In our tests on 11 semiconductors with no atom heavier than tellurium, r²SCAN's split-off energies were typically 5% under the measured ones (in Carrier and Wei, arXiv:cond-mat/0403409), while its gaps are usually too narrow, and its spin splittings have had only one test against measurement (Sakano et al., arXiv:1205.3005)."}, "notes": ["The bands, and so the gap, were made self-consistent with spin–orbit coupling, with no atom moved.", "The crystal has an inversion, which with time reversal keeps every level twofold, so no band's spins are split.", "Coordinates of k are in the reciprocal axes of the conventional cell.", "The remaining notes are on the crystal's structure and ground state.", "The gap in r²SCAN is typically 20 to 30% too narrow, by our tests."], "values": {"r²SCAN_gap_without_the_coupling_eV": 4.84, "r²SCAN_gap_with_the_coupling_eV": 4.8, "valence_top_at": "zone-boundary point k = (0, 0.5, 1)", "conduction_bottom_at": "zone-boundary point k = (0, 0.5, 1)", "valence_spin_splitting_meV": 0, "valence_spin_splitting_coefficient_α_eV_Å": 0, "conduction_spin_splitting_meV": 0, "conduction_spin_splitting_coefficient_α_eV_Å": 0}, "structure": {"cell": {"a": 8.69, "c": 24.248}, "sites": [["In", "6b", 0, 0, 0], ["Hf", "12c", 0, 0, 0.1508], ["P", "18e", 0.2855, 0, 0.25], ["O", "36f", 0.0262, 0.2, 0.9014], ["O", "36f", 0.0508, 0.2125, 0.2001]], "relaxed_in": "r²SCAN", "starting_structure": "a guess, made by putting other elements into another crystal's structure, and relaxing or resizing it with learned potentials"}, "ground_state": {"method": "r²SCAN", "program": "dft", "energy_above_hull_meV_per_atom": 0, "magnetic_order": "none"}, "notes_on_the_results": {"notes": ["Without the coupling, neither edge is a threefold level that lies clear of the other bands, so no split-off energy is given."]}, "run_times": {"this_property": ["r²SCAN+SOC single point with band energies (36 atoms, 25 k-points, with a search for the band edges over many further k-points): 31 s on 16 vCPUs (AMD EPYC)."]}}